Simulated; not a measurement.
{"property": "binding energies and charge levels of a defect pair", "host": "wurtzite GaN", "formula": "GaN", "space_group": "P6_3mc", "defect": "Sn on a site of Ga next to an interstitial N", "symbol": "Sn_Ga–N_i", "method": "The defects' values and the gaps are calculated by DFT, and not measured. The main ones are the hybrid HSE06's, with r²SCAN's beside them where those were obtained. The program is the DFT code, a plane-wave PAW code, at 420 eV, with one mean-value k-point in each supercell. In every functional the cell is held at r²SCAN's lattice, and the host's sites and the distances between them are r²SCAN's. At each charge r²SCAN relaxed many starts in the small cell (sites, bonds made or broken, spins and random moves), and the best of those in the main cell. HSE06 then relaxed the best few at the charges that might be stable, with further starts where a carrier might settle on one atom. Charged cells have Kumagai and Oba's correction (Phys. Rev. B 89, 195205), by our own code, with the static permittivity. Band edges are the perfect crystal's in the same functional, a hybrid's from a coarse mesh plus r²SCAN's change to a fine one, and they aren't shifted to the measured gap. As a check of the size, r²SCAN's lowest structures were relaxed again in the large cell. There is no spin–orbit coupling, dispersion term or vibrational energy. Each run's spin is collinear and fixed. Open shells with no net spin were tried only on dangling bonds in a covalent crystal, or where some moments had turned over by themselves. Holes on separate anions were mostly tried only with parallel spins, so their net spin is undecided.", "known_error": "Against 60 measured levels of pairs, most of them in Si and none a deep one in an oxide, this method's HSE06 missed by 0.09 eV on average and by at most 0.42, so close levels or spins may be in the wrong order, and 14 of the 60 came out metastable or at or beyond a band's edge. Against 18 measured binding energies HSE06 missed by 0.21 eV on average and by at most 0.74, nearly always binding too strongly. Other functionals' values weren't checked against measurements. Levels in wide-gap oxides and nitrides are probably less sure, since they move with the share of exact exchange. The large cell moved about 95% of r²SCAN's levels and bindings by 0.09 eV or less, though it tends to move a layered host's further. Searching 61 defects again, with three times the random moves, found a lower state in HSE06 for 5 of them, by 0.2 to 0.5 eV, and at 7 of 183 stable charges.", "definitions": "The two parts are nearest neighbours of their kinds of site, and an interstitial lies beside its partner or on an atom beside it. A binding energy is the separate parts' energy less the pair's, so it's positive where they attract. At a fixed charge the parts share it in the cheapest way that their counted states allow, which may leave a hole (h⁺) or an electron (e⁻) to the crystal. At a given Fermi level each has its own stable charge, and electrons come and go at that level. A neutral defect is the lowest of its neutral state and its charged ones with their carriers given to the crystal, at the band's edge or self-trapped. Each charge has the lowest sites, shape and spin that were found for it, so a level may join states on unlike sites. Levels are thermodynamic. Stable charges, structures and unlabelled values are HSE06's. A level at or just beyond an edge is of a localised state, and may lie inside the real gap, above all where HSE06's is too narrow. Another functional's values are for the same charges, from its own valence band, and may lie outside its own gap. They're left out where no such state was obtained in it, or its lowest isn't counted. A state isn't counted if a carrier has over 30% of its weight spread on the far half of the atoms, so shallow, hydrogen-like levels are missing, and such a donor or acceptor shows as charged across the gap. Nor is one in which the host breaks down at an extreme charge, by joining its anions with more holes than the parts bring or by further atoms leaving their sites, though most that have a milder charge's shape do count, as do most pairs with v_O at +2. Such states weren't searched in full. A state's energy is its cell's less the perfect cell's, with its electrons exchanged at the valence band's top and no reservoir for its atoms. Its nearest atoms are in Å from its middle. An atom's moment is the spin in its share of the cell, which can be a neighbour's dangling bond's. A small v is a vacancy.", "notes_with_values_in_HSE06_unless_they_name_another_method": [], "band_gap_eV": {"HSE06": 3.2, "r2SCAN": 2.35}, "binding_energies": {"at_fixed_charge": [{"reaction": "Sn_Ga(+1) + N_i(+1) → Sn_Ga–N_i(+2)", "binding_eV": {"HSE06": -0.9, "r2SCAN": -0.88, "r2SCAN_in_the_large_cell": -0.86}}, {"reaction": "Sn_Ga(+1) + N_i(0) → Sn_Ga–N_i(+1)", "binding_eV": {"HSE06": -0.23, "r2SCAN": -0.22, "r2SCAN_in_the_large_cell": -0.21}}, {"reaction": "Sn_Ga(+1) + N_i(-1) → Sn_Ga–N_i(0)", "binding_eV": {"HSE06": 0.53, "r2SCAN": 0.59, "r2SCAN_in_the_large_cell": 0.59}}], "by_fermi_level_in_HSE06": [{"fermi_level": "the valence band's top", "reaction": "Sn_Ga(+1) + N_i(+3) + 2 e⁻ → Sn_Ga–N_i(+2)", "binding_eV": {"HSE06": -1.26}}, {"fermi_level": "mid-gap", "reaction": "Sn_Ga(+1) + N_i(+1) + e⁻ → Sn_Ga–N_i(+1)", "binding_eV": {"HSE06": -0.63}}, {"fermi_level": "the conduction band's bottom", "reaction": "Sn_Ga(+1) + N_i(-1) → Sn_Ga–N_i(0)", "binding_eV": {"HSE06": 0.53}}], "between_neutral_defects_in_HSE06": {"binding_eV": {"HSE06": 1.13}, "with_their_carriers_in_the_crystal": ["Sn_Ga(+1)"]}}, "stable_charges_in_HSE06": [2, 1, 0], "charge_transition_levels": [{"transition": "(+2/+1)", "above_valence_band_eV": {"HSE06": 1.32, "r2SCAN": 0.82, "r2SCAN_in_the_large_cell": 0.83}, "below_conduction_band_in_HSE06_eV": 1.88}, {"transition": "(+1/0)", "above_valence_band_eV": {"HSE06": 1.84, "r2SCAN": 1.24, "r2SCAN_in_the_large_cell": 1.25}, "below_conduction_band_in_HSE06_eV": 1.36}], "parts_alone": {"Sn_Ga": {"stable_charges_in_HSE06": [1], "charge_transition_levels": []}, "N_i": {"stable_charges_in_HSE06": [3, 2, 1, 0, -1], "charge_transition_levels": [{"transition": "(+3/+2)", "above_valence_band_eV": {"HSE06": 0.02, "r2SCAN": -0.53, "r2SCAN_in_the_large_cell": -0.51}, "below_conduction_band_in_HSE06_eV": 3.18}, {"transition": "(+2/+1)", "above_valence_band_eV": {"HSE06": 0.33, "r2SCAN": -0.17, "r2SCAN_in_the_large_cell": -0.16}, "below_conduction_band_in_HSE06_eV": 2.86}, {"transition": "(+1/0)", "above_valence_band_eV": {"HSE06": 1.99, "r2SCAN": 1.48, "r2SCAN_in_the_large_cell": 1.48}, "below_conduction_band_in_HSE06_eV": 1.2}, {"transition": "(0/-1)", "above_valence_band_eV": {"HSE06": 2.6, "r2SCAN": 2.05, "r2SCAN_in_the_large_cell": 2.05}, "below_conduction_band_in_HSE06_eV": 0.6}]}}, "states": [{"method": "HSE06", "charge": 4, "stable_for_fermi_levels_eV": null, "net_spin_μB": 0, "structure": "One Sn lies 0.78 Å from a 4-fold site of Ga, with 5 N at 2.00 to 2.46 Å. One N lies 0.63 Å from a 4-fold site of N, with 1 N at 1.10 Å and 2 Ga at 2.24 Å. Those two atoms are 3.11 Å apart. Of the host's other atoms, these have drawn apart: Ga–N from 1.95 to 2.85 Å and Ga–N from 1.95 to 2.84 Å.", "energy_eV": {"HSE06": -2624.469}, "of_which_Kumagai_Oba_correction_eV": 3.055}, {"method": "HSE06", "charge": 3, "stable_for_fermi_levels_eV": null, "net_spin_μB": 1, "structure": "One Sn lies 0.56 Å from a 4-fold site of Ga, with 5 N at 2.00 to 2.53 Å. One N lies 0.63 Å from a 4-fold site of N, with 1 N at 1.17 Å and 2 Ga at 2.14 Å. Those two atoms are 2.87 Å apart. Of the host's other atoms, these have drawn apart: Ga–N from 1.95 to 2.80 Å and Ga–N from 1.95 to 2.79 Å. Its largest moments, in μB, are 0.55 on N and 0.23 on N.", "energy_eV": {"HSE06": -2624.875}, "of_which_Kumagai_Oba_correction_eV": 1.847}, {"method": "HSE06", "charge": 2, "stable_for_fermi_levels_eV": [0.0, 1.32], "net_spin_μB": 2, "structure": "One Sn lies 0.43 Å from a 4-fold site of Ga, with 4 N at 2.01 to 2.09 Å. One N lies 0.65 Å from a 4-fold site of N, with 1 N at 1.25 Å and 2 Ga at 1.97 Å. Those two atoms are 2.80 Å apart. Of the host's other atoms, these have drawn apart: N–Ga from 1.95 to 2.70 Å and N–Ga from 1.95 to 2.70 Å. Its largest moments, in μB, are 0.83 on N and 0.76 on N.", "energy_eV": {"HSE06": -2625.1}, "of_which_Kumagai_Oba_correction_eV": 0.917, "nearest_atoms": ["Sn 0.27 -0.15 -1.36", "N -0.27 0.15 1.36", "N 0.64 -0.37 0.68", "Ga -1.69 -1.14 1.79", "Ga 0.15 2.04 1.79", "N 1.98 -1.14 -1.71", "N -1.49 -1.09 -1.63", "N 0.20 1.84 -1.63", "N 0.22 -0.12 -4.08"], "next_state_found": {"method": "HSE06", "higher_by_eV": {"HSE06": 0.13}, "net_spin_μB": 2, "structure": "One Sn lies 0.33 Å from a 4-fold site of Ga, with 4 N at 2.00 to 2.06 Å. One N lies 0.69 Å from a 4-fold site of N, with 1 N at 1.25 Å and 2 Ga at 1.97 Å. Those two atoms are 2.78 Å apart. Of the host's other atoms, these have drawn apart: N–Ga from 1.95 to 2.69 Å and N–Ga from 1.95 to 2.69 Å. Its largest moments, in μB, are 0.85 on N and 0.74 on N."}}, {"method": "HSE06", "charge": 1, "stable_for_fermi_levels_eV": [1.32, 1.84], "net_spin_μB": 1, "structure": "One Sn lies 0.33 Å from a 4-fold site of Ga, with 4 N at 1.98 to 2.03 Å. One N lies 0.68 Å from a 4-fold site of N, with 1 N at 1.33 Å and 2 Ga at 1.89 Å. Those two atoms are 2.71 Å apart. Of the host's other atoms, these have drawn apart: N–Ga from 1.95 to 2.62 Å and N–Ga from 1.95 to 2.71 Å. Its largest moments, in μB, are 0.53 on N and 0.27 on N.", "energy_eV": {"HSE06": -2623.78}, "of_which_Kumagai_Oba_correction_eV": 0.289, "nearest_atoms": ["Sn 0.30 -0.15 -1.31", "N -0.30 0.15 1.31", "N 0.72 -0.36 0.62", "Ga -1.63 -1.13 1.74", "Ga 0.09 1.96 1.67", "N 1.97 -1.18 -1.78", "N 0.18 1.83 -1.71", "N -1.46 -1.09 -1.69"], "next_state_found": {"method": "HSE06", "higher_by_eV": {"HSE06": 0.03}, "net_spin_μB": 1, "structure": "One Sn lies on a 4-fold site of Ga, with 5 N at 2.01 to 2.37 Å. One N lies 0.71 Å from a 4-fold site of N, with 1 N at 1.35 Å, 2 Ga at 1.89 to 1.94 Å and 1 Sn at 2.37 Å. Those two atoms are 2.37 Å apart. Of the host's other atoms, these have drawn apart: N–Ga from 1.95 to 2.76 Å. Its largest moments, in μB, are 0.54 on N and 0.28 on N."}}, {"method": "HSE06", "charge": 0, "stable_for_fermi_levels_eV": [1.84, 3.2], "net_spin_μB": 0, "structure": "One Sn lies on a 4-fold site of Ga, with 5 N at 2.04 to 2.08 Å. One N lies 0.82 Å from a 4-fold site of N, with 1 N at 1.54 Å, 2 Ga at 1.83 to 2.00 Å and 1 Sn at 2.07 Å. Those two atoms are 2.07 Å apart. Of the host's other atoms, these have drawn apart: Ga–N from 1.95 to 2.99 Å.", "energy_eV": {"HSE06": -2621.939}, "of_which_Kumagai_Oba_correction_eV": 0, "nearest_atoms": ["N 0.38 0.11 0.96", "Sn -0.38 -0.11 -0.96", "N -1.16 0.11 0.96", "Ga 1.44 -1.15 1.75", "Ga -0.39 1.80 1.69", "N -0.38 1.82 -1.61", "N -2.06 -1.13 -1.62", "N 1.29 -1.13 -1.62", "N 2.96 -0.16 1.05"], "next_state_found": {"method": "HSE06", "higher_by_eV": {"HSE06": 0.05}, "net_spin_μB": 0, "structure": "One Sn lies on a 4-fold site of Ga, with 5 N at 2.05 to 2.07 Å. One N lies 0.82 Å from a 4-fold site of N, with 1 N at 1.54 Å, 2 Ga at 1.83 to 2.01 Å and 1 Sn at 2.06 Å. Those two atoms are 2.06 Å apart. Of the host's other atoms, these have drawn apart: Ga–N from 1.95 to 2.99 Å."}}, {"method": "HSE06", "charge": -1, "stable_for_fermi_levels_eV": null, "net_spin_μB": 1, "structure": "One N lies between the sites, with 3 Ga at 1.81 to 2.06 Å, 1 Sn at 2.06 Å and 1 N at 2.21 Å. One N lies between the sites, with 2 Ga at 1.82 to 1.99 Å, 1 Sn at 2.05 Å and 1 N at 2.21 Å. One Sn lies on a 4-fold site of Ga, with 5 N at 2.05 to 2.11 Å. A 4-fold site of N is empty, 1.09 Å from the N, 1.27 Å from the N and 1.87 Å from the Sn. Its largest moments, in μB, are 0.43 on N and 0.42 on N.", "energy_eV": {"HSE06": -2617.749}, "of_which_Kumagai_Oba_correction_eV": 0.042}, {"method": "HSE06", "charge": -2, "stable_for_fermi_levels_eV": null, "net_spin_μB": 0, "structure": "One N lies between the sites, with 3 Ga at 1.81 to 1.98 Å and 1 Sn at 2.02 Å. One N lies between the sites, with 4 Ga at 1.83 to 2.25 Å and 1 Sn at 2.08 Å. One Sn lies on a 4-fold site of Ga, with 5 N at 2.02 to 2.15 Å. A 4-fold site of N is empty, 1.09 Å from the N, 1.58 Å from the N and 1.80 Å from the Sn.", "energy_eV": {"HSE06": -2614.713}, "of_which_Kumagai_Oba_correction_eV": 0.398}], "search": {"charges_tried": [-2, -1, 0, 1, 2, 3, 4, 5, 6], "r2SCAN_relaxations_in_the_small_cell": 592, "r2SCAN_relaxations_in_the_main_cell": 78, "HSE06_relaxations": 32}, "host_crystal": {"lattice": "relaxed in r²SCAN", "primitive_cell_Å": ["3.1830 0.0000 0.0000", "-1.5915 2.7566 0.0000", "0.0000 0.0000 5.1833"], "atoms_Å": ["Ga 0.0000 1.8377 0.0001", "Ga 1.5915 0.9189 2.5917", "N 0.0000 1.8377 1.9530", "N 1.5915 0.9189 4.5447"], "static_permittivity_in_r2SCAN_xx_yy_zz": [9.6, 9.6, 10.6], "supercells": {"small": {"atoms": 72, "nearest_image_Å": 9.9}, "main": {"atoms": 156, "nearest_image_Å": 12.6, "matrix": [[3, -1, 1], [-2, -3, 2], [1, -2, -2]], "k_point": [0.23, 0.27, 0.25]}, "large": {"atoms": 312, "nearest_image_Å": 16.4}}}, "run_times": ["search of many r²SCAN relaxations, four at a time, in the small cell, 14 runs (72 to 73 atoms): 705 to 2,194 s each on 16 vCPUs (AMD EPYC).", "r²SCAN relaxation, in the main cell, 79 runs: 49 to 459 s each on 8 vCPUs (AMD EPYC, Intel Xeon).", "HSE06 band edges, in the primitive cell (4 atoms): 11 s on 32 vCPUs (AMD EPYC).", "r²SCAN band edges, in the primitive cell, 2 runs (4 atoms): 6 to 9 s each on 32 vCPUs (AMD EPYC).", "HSE06 relaxation, in the main cell, 33 runs: 6 to 22 s each on one H100.", "r²SCAN relaxation, in the large cell: 58 s on 32 vCPUs (AMD EPYC).", "r²SCAN relaxation, in the large cell, 3 runs: 6 to 10 s each on one H100."]}